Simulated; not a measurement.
{"formula": "Sr8RhSi2O14", "space_group": "C2", "property": "electronic permittivity and Born charges", "method": {"name": "HSE06 perturbation theory, with the ions held, on the structure from r²SCAN, in its magnetic order and averaged over that order's domains", "program": "dft", "known_error": "In our tests of HSE06 on 15 magnetic insulators, beside four in which it gave no value or didn't finish, the electronic permittivity was typically 6% from the measured one, and no crystal's mean error was much over 10%, except in two compounds of Eu, whose values were 20 and 51% too high, but no tested crystal had a moment on a 4d or 5d metal."}, "notes": ["The indices and the reflectance, at normal incidence, hold well below the gap and above the vibrations, and the polarisability is by Clausius and Mossotti's relation. A single permittivity is a mean over directions, and the single index and the reflectance follow from the mean electronic permittivity. The principal indices are listed lowest first, and the birefringence is their spread.", "Tensors have x along a and y in the plane of a and b, and a Born tensor is that of the atom at its site's listed position, with a row for each direction of the field. An element's sites are numbered in the structure's order.", "The structure's stability wasn't tested in HSE06.", "The remaining notes are on the crystal's structure and ground state.", "r²SCAN can choose the wrong magnetic order, or give one to a crystal that really has none."], "caution": "Some of these results are doubtful; see the notes after them.", "values": {"electronic_permittivity": 3.46, "refractive_index": 1.86, "principal_refractive_indices": [1.842, 1.868, 1.869], "birefringence": 0.028, "reflectance_below_the_gap": 0.09, "electronic_polarisability_Å3_per_formula_unit": 39.1, "electronic_permittivity_tensor": [[3.44, 0, 0.05], [0, 3.49, 0], [0.05, 0, 3.44]], "born_charges_e": [{"site": "Sr1", "mean": 2.34, "tensor": [[2.1, 0.01, -0.2], [0.01, 2.78, -0.01], [-0.23, -0.02, 2.15]]}, {"site": "Sr2", "mean": 2.49, "tensor": [[2.02, 0.05, 0.09], [0.07, 2.14, 0.07], [0.16, 0.09, 3.32]]}, {"site": "Sr3", "mean": 2.43, "tensor": [[3.13, 0.06, 0.17], [0.06, 2.14, -0.07], [0.15, -0.03, 2.01]]}, {"site": "Sr4", "mean": 2.78, "tensor": [[3.01, -0.03, 0.33], [0.03, 2.63, 0.01], [0.34, -0.01, 2.7]]}, {"site": "Rh", "mean": 3.31, "tensor": [[2.91, 0, 0.5], [0, 4.27, 0], [0.49, 0, 2.75]]}, {"site": "Si", "mean": 2.89, "tensor": [[3.04, 0.13, -0.05], [0.02, 2.76, -0.04], [0.08, -0.04, 2.86]]}, {"site": "O1", "mean": -2.07, "tensor": [[-2.18, -0.01, 0.54], [0, -1.4, -0.02], [0.55, -0.04, -2.63]]}, {"site": "O2", "mean": -2.2, "tensor": [[-2.01, 0.46, -0.44], [0.72, -2.77, 0.6], [-0.43, 0.36, -1.84]]}, {"site": "O3", "mean": -2.18, "tensor": [[-2.06, -0.52, -0.48], [-0.69, -2.74, -0.58], [-0.49, -0.42, -1.75]]}, {"site": "O4", "mean": -2.01, "tensor": [[-2.03, 0.09, -0.33], [0.11, -1.69, 0.15], [-0.29, 0.14, -2.31]]}, {"site": "O5", "mean": -1.99, "tensor": [[-2.01, 0.07, 0.33], [0.08, -1.7, -0.18], [0.23, -0.15, -2.26]]}, {"site": "O6", "mean": -2.06, "tensor": [[-2.06, 0.14, -0.05], [0.22, -2.39, -0.05], [-0.15, -0.04, -1.74]]}, {"site": "O7", "mean": -2.07, "tensor": [[-2.41, -0.62, -0.15], [-0.51, -1.91, 0.06], [-0.15, 0.01, -1.89]]}]}, "structure": {"cell": {"a": 18.877, "b": 5.698, "c": 7.205, "beta": 110.23}, "sites": [["Sr", "4c", 0.0236, 0, 0.7987], ["Sr", "4c", 0.0908, 0.4817, 0.4563], ["Sr", "4c", 0.1654, 0.4992, 0.9897], ["Sr", "4c", 0.1849, 0.9949, 0.2896], ["Rh", "2a", 0, 0.501, 0], ["Si", "4c", 0.1737, 0.9726, 0.7063], ["O", "4c", 0.0386, 0.5042, 0.7549], ["O", "4c", 0.0775, 0.2596, 0.1345], ["O", "4c", 0.0773, 0.7383, 0.1336], ["O", "4c", 0.0908, 0.0212, 0.5383], ["O", "4c", 0.1742, 0.0292, 0.9283], ["O", "4c", 0.1965, 0.697, 0.6997], ["O", "4c", 0.2364, 0.1366, 0.6587]], "relaxed_in": "r²SCAN", "starting_structure": "a guess, made by putting other elements into another crystal's structure, and relaxing or resizing it with learned potentials"}, "ground_state": {"method": "r²SCAN", "program": "dft", "energy_above_hull_meV_per_atom": 1, "magnetic_order": "antiferromagnetic"}, "notes_on_the_results": {"notes": ["Where the gap without exact exchange is narrow or closed, as it is here, HSE06's electronic permittivity can be far off.", "The remaining notes are on the crystal's structure and ground state.", "Without a U, the gap in r²SCAN of a compound with moments on an open d shell can be several times too narrow.", "The ground state leaves out spin–orbit coupling, which is strong on Rh, and can change or remove the moments, and with them the order and any gap."]}, "run_times": {"this_property": ["HSE06 single point (50 atoms, 18 k-points, spin-polarised): 3.0 min on 16 vCPUs (AMD EPYC).", "HSE06 DFPT permittivity and Born charges with their ground state (50 atoms, 18 k-points, further k-points of its own for the field's response, spin-polarised): 32 min on 32 vCPUs (AMD EPYC).", "Together these used 18 vCPU-hours."]}}